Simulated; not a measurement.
{"formula": "Mg2Co3Si", "space_group": "R-3m", "property": "Bader charges", "method": {"name": "r²SCAN, with Bader's analysis of the density", "program": "our DFT code", "known_error": "In our tests on over 100 crystals, our DFT code's and VASP's mean charges of an element differed by 0.01 e in the median, and by about 0.3 e at most, in perchlorates, where our DFT code's match a calculation with all the electrons."}, "notes": ["A Bader charge is not an oxidation state: in a salt it's usually smaller, and in an alloy it also counts how the atoms share the space.", "Our own script averages the atoms' charges, and gives any maximum of the density on a bond between two like atoms of a non-metal or metalloid to those atoms.", "Electrons between the atoms, as in an electride, count as an atom's unless the density has a maximum there.", "The remaining notes are on the crystal's structure and ground state.", "r²SCAN can give a metal moments that are too large, or that the real one lacks, and can choose the wrong order."], "caution": "The crystal's structure or ground state is in some doubt; see the notes after the results.", "values": {"mean_charges_e": {"Mg": 1.59, "Co": -0.84, "Si": -0.68}, "mean_basin_volumes_Å3": {"Mg": 5.5, "Co": 16.9, "Si": 17.8}}, "structure": {"cell": {"a": 4.882, "c": 11.549}, "sites": [["Mg", "6c", 0, 0, 0.3775], ["Co", "9d", 0.5, 0, 0.5], ["Si", "3a", 0, 0, 0]], "relaxed_in": "r²SCAN", "starting_structure": "a calculated one, made by putting other elements into a structure from the Materials Project or the Crystallography Open Database and relaxing it with the learned potential PET-OMat"}, "ground_state": {"method": "r²SCAN", "program": "our DFT code", "energy_above_hull_meV_per_atom": 0, "magnetic_order": "antiferromagnetic", "kind_of_order_is_decided_in_this_method": false}, "notes_on_the_results": {"notes": ["The remaining notes are on the crystal's structure and ground state.", "The magnetic order is undecided, since the lowest states are too close to rank with confidence."]}, "run_times": {"this_property": ["Our DFT code, r²SCAN single point with Bader charges (12 atoms, 675 k-points, spin-polarised): 31 s on 16 vCPUs (AMD EPYC)."]}}